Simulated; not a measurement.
{"formula": "Sc8Ru2Ga", "space_group": "Imm2", "property": "orbital make-up of the electronic states", "method": {"name": "r²SCAN, with Löwdin's projections of the states", "program": "our DFT code", "known_error": "In our tests on 61 crystals, our DFT code and VASP agreed within 0.05 eV on a centre and 1 point on a share nine times in ten, but another choice of orbitals often changes a share by 10 to 60% of itself, and typically moves a centre by 0.1 eV, or by 0.3 for an early metal's d and 0.7 for a metal's p."}, "notes": ["Our DFT code projects the states on free atoms' orbitals, made orthogonal by Löwdin's method, and our own script averages over energy, so counts and shares are approximate.", "A shell's centre is the mean energy of the middle 80% of its filled states, over all its element's atoms, and its marks are the means around their 10% and 90% points. Its count includes its share of the bonds, so a formally empty shell has one too.", "Energies are from the Fermi level, and states are counted down to −12 eV, or −17 for Sc 3d, Ga 4s and Ga 4p. A shell may have gaps between its marks, so its centre is a mean and needn't be a level. Weight in a distant band can pull a mark far out, and the centre too.", "Densities of states are of both spins, and are converged to about 5%, except beside narrow peaks and in dips. Those at the Fermi level are averaged over about 0.1 eV, so beside a steep edge they take in its tail.", "The rest of the states lies in shells that aren't named, such as most elements' outer s, or in no orbital, as between the atoms. Most metals' empty p shells aren't projected on, so their neighbours' counts and shares take in part of that weight.", "The d shell of Sc is wide enough to take in part of the neighbours' states, so its weight in the filled states and at the Fermi level can be too high."], "structure": {"cell": {"a": 4.807, "b": 14.65, "c": 6.443}, "sites": [["Sc", "2a", 0, 0, 0], ["Sc", "2b", 0, 0.5, 0.2155], ["Sc", "4d", 0, 0.166, 0.6317], ["Sc", "4d", 0, 0.2099, 0.0936], ["Sc", "4d", 0, 0.3877, 0.7765], ["Ru", "4d", 0, 0.3301, 0.3976], ["Ga", "2a", 0, 0, 0.4222]], "relaxed_in": "r²SCAN", "starting_structure": "a calculated one from the Alexandria database"}, "values": {"filled_shells": {"Sc 3d": {"electrons_per_atom": 1.8, "centre_eV": -1.48, "lower_mark_eV": -2.9, "upper_mark_eV": -0.2}, "Ru 4d": {"electrons_per_atom": 7.5, "centre_eV": -2.14, "lower_mark_eV": -2.8, "upper_mark_eV": -1.4}, "Ga 4s": {"electrons_per_atom": 1.3, "centre_eV": -6.68, "lower_mark_eV": -7.2, "upper_mark_eV": -3.8}, "Ga 4p": {"electrons_per_atom": 2.9, "centre_eV": -2.12, "lower_mark_eV": -3.7, "upper_mark_eV": -0.8}}, "states_at_the_fermi_level_per_eV_per_atom": 0.73, "mean_states_per_eV_per_atom_in_ranges_from_the_fermi_level": {"−1.5 to 0 eV": 0.69, "−0.3 to 0 eV": 0.78, "0 to 0.3 eV": 0.49, "0 to 1.5 eV": 1.14}, "shares_at_the_fermi_level_percent": {"Sc 3d": 71, "Ru 4d": 6, "Ga 4p": 2, "the rest": 21}, "states_at_the_fermi_level_per_eV_per_atom_of_its_element": {"Sc 3d": 0.71, "Ru 4d": 0.25, "Ga 4s": 0.018, "Ga 4p": 0.15}}, "ground_state": {"method": "r²SCAN", "program": "our DFT code", "energy_above_hull_meV_per_atom": 28, "magnetic_order": "none"}, "notes_on_the_results": {"notes": ["Within 1.5 eV of the Fermi level the density of states, per eV and atom and averaged over about 0.1 eV, is highest (1.81) at +1.30 eV. Within 1.5 eV of the Fermi level it is lowest (0.36) at −1.35 eV."]}, "run_times": {"this_property": ["Our DFT code, r²SCAN single point with density of states (11 atoms, 8×8×8 k-mesh, 15×15×15 k-mesh for the density of states): 1.7 min on 16 vCPUs (AMD EPYC)."]}}